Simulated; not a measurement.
{"formula": "La2RuIn3", "space_group": "P6_3/mmc", "property": "optical response and colour of a metal", "method": {"name": "r²SCAN", "program": "dft", "known_error": "In our tests on 21 metals, its reflectance near 633 nm missed the measured one by 4 percentage points in the median, but by 19 to 28 in copper, TiN and AuAl₂, and in an earlier test by 38 in VN."}, "notes": ["The spectrum is that of independent particles, without local fields or spin–orbit coupling. The free electrons' damping isn't calculated, but taken as 0.1 eV. The transitions between bands are smeared by 0.1 eV, and their lifetimes, which would smooth peaks and dips, are left out.", "A reflectance is a flat surface's at normal incidence, and the colour is that of its mirror reflection in daylight. They and ε are means over polarisations. The film is free-standing and has that mean ε, and the sunlight is AM1.5G. The sphere is far smaller than the wavelength, and a value for a range is a mean over photon energy. The dip is the lowest clear local minimum from 390 to 750 nm, and its place is only rough.", "r²SCAN misplaces the f levels of La, so the transitions from or to them are unreliable.", "The lowest plasmon is taken as the first energy at which ε₁ rises through zero with an ε₂ under 2, or under 5 if that zero is sharp. The strongest peak of energy loss can lie far higher. Over 8 eV ε₁ often grazes zero, so the plasmon can be many eV wide, and another zero could have counted. Its energy hasn't been tested against measurement."], "structure": {"cell": {"a": 5.996, "c": 9.415}, "sites": [["La", "4f", "1/3", "2/3", 0.0504], ["Ru", "2a", 0, 0, 0], ["In", "6h", 0.8376, 0.6752, 0.25]], "relaxed_in": "r²SCAN", "starting_structure": "a calculated one from the Alexandria database"}, "values": {"unscreened_plasma_energy_of_free_electrons_eV": 2.47, "least_unscreened_plasma_energy_over_polarisations_eV": 1.94, "polarisation_of_plasmon_and_onset": "across c", "lowest_plasmon_eV": 12.21, "interband_onset_eV": null, "reflectance_percent": {"450 nm": 55, "550 nm": 57, "633 nm": 54, "650 nm": 53}, "permittivity_at_633_nm": {"ε1": 7.9, "ε2": 26}, "dip_in_reflectance": {"wavelength_nm": 400, "reflectance_percent": 48}, "interband_ε2": {"0.5 eV": 34, "0.75 eV": 45, "1 eV": 37, "1.25 eV": 27, "1.5 eV": 26, "2 eV": 27, "3 eV": 13, "5 eV": 8.1}, "colour_CIELAB": {"L*": 80, "a*": -2, "b*": 1, "C*": 2}, "sunlight_absorbed_by_an_opaque_piece_percent": 44, "daylight_through_a_10_nm_film_percent": 17, "width_of_hyperbolic_range_eV": 0.0, "absorption_of_a_small_sphere_in_water_um2_per_um3": {"400 to 700 nm": 13, "700 to 1350 nm": 4.5}, "mean_interband_ε2_from_800_to_2500_nm": 35}, "ground_state": {"method": "r²SCAN", "program": "dft", "energy_above_hull_meV_per_atom": 66, "magnetic_order": "none"}, "notes_on_the_results": {"notes": ["The free electrons' plasma energy is 2.47 eV (2.7 across c and 1.9 along c). The plasmon is given for light polarised across c, where the crystal conducts best. That polarisation's ε₁ first rises through zero at 0.34 eV, but with an ε₂ of 41 that is too damped to count as a plasmon. The lowest zero that is sharp, or has little loss, is the plasmon at 12.21 eV.", "Up to 8 eV, the mean ε₂ of the transitions between bands has a local peak of 46 at 0.7 eV. For light polarised across c, the ε₂ of the transitions between bands is already over 1 at 0.3 eV, the lowest energy that is looked at, so no onset is given. A clear window, in which it stays under 1 just above the plasmon, is looked for only where the plasmon lies under 5 eV.", "At 633 nm, depending on the polarisation, it reflects 53% across c and 57% along c, a contrast of 4 points.", "The absorption of a small sphere of it in water has no strong, clear peak between 0.5 and 5 eV, but rises to 62 μm² per μm³ by 5 eV. The sphere's plasmon needs ε₁ near −3.5 and a small ε₂.", "From 3.09 eV to 3.33 eV, ε₁ is negative for one polarisation and positive for another, and that is the widest of several such stretches. But to count as hyperbolic it has to be larger in size than ε₂ in both, and no such range is 0.05 eV wide. Within that stretch it comes nearest at 3.25 eV, where ε is −1.2 + 15i across c and 1.2 + 14i along c."]}, "run_times": {"this_property": ["r²SCAN single point with independent-particle optics (12 atoms, 320 k-points, 218 bands, k·p interpolation between the k-points): 3.1 min on 4 vCPUs (Intel Xeon)."]}}